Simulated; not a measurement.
{"material": "amorphous SiO₂/largely crystalline HfO₂ with an oxide layer of 75% Lu and 25% Ga", "family": "dipole layers between amorphous silica and largely crystalline hafnia", "design": {"dopant": "Ga", "codopant": "Lu", "share": 75}, "added_cations_1e14_per_cm2": {"Ga": 1.81, "Lu": 5.44}, "method": "Learned potentials made this structure. NEP89 quenched the two films, and PET-MAD relaxed them, and then, with every mass set to 25 u, melted the middle of the stack at 5000 K, held it at 3200 K for 4.5 ps, cooled it to 1400 K in 9 ps and then to 100 K, and relaxed it. r²SCAN at 500 eV (PAW, Γ point, dipole correction) then relaxed it for up to 12 steps, towards 0.12 eV/Å. Atoms tagged 0 stayed where the potentials put them, and those tagged 2 moved as one body. The undoped stacks' and crystalline oxides' values were calculated beforehand in the DFT code, with the same PAW files. A threshold shift is the vacuum step of a blank, which is the same stack with a layer of HfO₂, less this stack's.", "check_against_measurements": "This method missed its check: for six elements, differences between mean shifts were 0.32 V off, where 0.25 was allowed and predicting no change gives 0.44. That supports a large change's direction, and not its size. The other quantities are unchecked. No measured shift was compared for Ga. No measured shift was compared for Lu.", "limits": "There is no silicon channel, gate metal or fixed charge, and the layer was put at the interface by hand. The potentials have no explicit long-range electrostatics. PET-MAD's energies favour large dipoles more than r²SCAN's do, so it probably exaggerates differences between layers. The slab's free faces can set its gap. The melt's height is fixed by an assumed volume for each oxide, which the added thickness mostly repeats.", "note": "This is one small glass. Its step scatters from glass to glass by 0.6 to 1.2 V, depending on the layer, so only the mean of many is a prediction. A state's shares are as the DFT code divides it among the atoms, and another division would give other shares.", "zero_of_the_shifts": "The blank only adds HfO₂ to HfO₂, which should shift nothing, yet its vacuum step lies 0.26 ± 0.05 V from that of the stack with no layer, for an unknown cause. So the zero of these shifts is unsure by about that much, and those from the blank were mostly more negative than the measured ones. This layer's mean shift is negative from the blank and positive from the stack with no layer, so the calculation doesn't show which way it moves a threshold.", "threshold_shift_of_all_cells_V": {"mean": -0.138, "standard_error": 0.07, "cells": 128, "mean_from_the_stack_with_no_layer": 0.127}, "r2SCAN": {"vacuum_step_hafnia_less_silica_eV": -1.479, "slab_gap_eV": 4.249, "highest_filled_state_shares": {"Si": 0.0, "O": 0.95, "Hf": 0.04, "Lu": 0.0, "Ga": 0.0}, "lowest_empty_state_shares": {"Si": 0.03, "O": 0.6, "Hf": 0.07, "Lu": 0.2, "Ga": 0.09}, "threshold_shift_V": 0.083, "largest_force_left_eV_per_angstrom": 0.118, "dopants": {"Ga": {"effective_coordination_number": 4.44, "oxygen_bond_angstrom": 1.908, "share_of_its_oxygens_on_Si": 0.12, "share_of_its_oxygens_on_Hf": 0.88}, "Lu": {"effective_coordination_number": 4.67, "oxygen_bond_angstrom": 2.185, "share_of_its_oxygens_on_Si": 0.71, "share_of_its_oxygens_on_Hf": 0.38}}, "Si_O_Si_bridges": 40, "oxygens_on_one_Si": 16, "O_O_bonds": 0}, "structure_from_the_learned_potentials": {"cell_angstrom": [10.5, 10.5, 29.0], "elements": "Si O O Si O O O O O O O O O O Si O O O O Si O Si O Si O O O Si O O Si O Si Si O O O O O Si O O Si Si Si Si Si O O O O O O Si Si O O O Si Si Si Si O O O O O O Si Si O O O O Hf O O Hf Hf O O Hf O O O O O Hf Hf O O Hf Hf O O Hf O O O O O Hf O O O Hf Hf Hf O O Hf O O O Hf O O O O O O O O Hf O Hf Hf Hf Hf O O O O O O O O Hf Hf Hf Hf O O O O O O Lu O Ga O O Lu Lu Lu Lu O O Lu O Ga O O O", "tags": "10011111001101001000000010101101100110010001010000011001001111001111100122122122222111111222112121112121222112121222112211221121211122121222111111111111111111111111", "positions_angstrom": [[4.821, 4.959, 9.764], [6.033, 1.217, 6.36], [3.886, 8.082, 8.676], [2.358, 5.52, 12.782], [9.056, 3.244, 9.419], [9.36, 10.328, 16.671], [10.29, 0.848, 9.355], [5.599, 3.752, 10.463], [4.447, 2.524, 8.087], [1.002, 2.716, 5.324], [3.218, 4.591, 9.631], [0.766, 9.376, 11.775], [8.086, 0.843, 8.046], [1.348, 7.902, 9.712], [3.244, 1.565, 8.616], [6.092, 9.52, 7.892], [3.441, 10.203, 12.71], [9.304, 9.105, 8.095], [6.905, 5.936, 6.089], [1.547, 9.244, 5.927], [5.449, 5.414, 8.339], [9.769, 4.477, 8.556], [0.288, 3.91, 7.456], [2.596, 6.413, 6.05], [5.082, 9.598, 10.481], [10.462, 9.365, 5.648], [8.25, 10.072, 10.41], [6.982, 0.121, 7.062], [9.448, 4.595, 12.081], [3.873, 5.836, 13.309], [2.14, 1.703, 5.938], [6.425, 5.889, 13.038], [5.011, 6.591, 12.418], [4.805, 9.402, 8.863], [7.857, 9.764, 5.994], [7.885, 5.88, 10.612], [5.987, 0.161, 12.8], [8.753, 5.523, 7.866], [1.642, 5.239, 5.452], [2.451, 3.475, 10.521], [5.622, 3.816, 6.188], [9.032, 7.354, 6.031], [8.516, 5.862, 6.302], [9.281, 0.868, 15.434], [4.952, 2.414, 6.536], [10.126, 2.221, 10.19], [9.152, 8.893, 6.46], [4.192, 6.049, 6.031], [2.104, 0.169, 5.386], [2.278, 7.878, 5.345], [9.487, 4.816, 5.441], [3.058, 1.992, 10.175], [0.925, 3.159, 10.154], [5.515, 5.344, 6.703], [2.284, 7.912, 8.428], [5.131, 8.159, 12.677], [2.138, 6.531, 7.605], [2.01, 1.713, 7.574], [8.99, 10.4, 9.035], [0.963, 7.886, 11.259], [9.424, 5.805, 10.971], [7.385, 6.178, 14.352], [3.814, 0.082, 8.454], [1.738, 9.137, 7.531], [10.397, 5.47, 9.712], [9.707, 1.851, 11.715], [4.912, 6.21, 10.86], [2.442, 4.046, 12.045], [4.842, 9.701, 12.117], [0.465, 4.179, 5.866], [3.65, 2.209, 5.589], [0.027, 1.192, 14.421], [7.311, 10.024, 23.61], [2.063, 3.012, 23.628], [7.609, 8.193, 19.483], [2.063, 10.017, 23.615], [4.506, 6.51, 23.676], [2.287, 8.313, 19.505], [5.935, 3.013, 22.136], [9.75, 3.016, 23.674], [7.31, 3.02, 23.604], [0.69, 10.018, 22.144], [9.752, 6.52, 23.667], [0.762, 8.402, 18.139], [3.472, 10.041, 19.655], [1.02, 3.015, 20.105], [6.201, 3.059, 19.986], [4.914, 2.967, 18.225], [7.623, 4.736, 19.54], [2.063, 6.52, 23.626], [4.506, 3.007, 23.671], [0.692, 3.019, 22.153], [2.333, 4.764, 19.535], [6.263, 4.736, 18.019], [10.076, 4.767, 21.858], [4.958, 10.03, 18.148], [2.099, 8.265, 21.664], [3.732, 8.223, 17.926], [6.269, 1.287, 18.136], [3.734, 1.273, 17.838], [7.347, 8.267, 21.659], [4.837, 6.536, 18.374], [10.074, 8.269, 21.852], [10.362, 6.464, 16.194], [2.102, 4.77, 21.671], [8.605, 8.268, 23.241], [3.355, 1.26, 23.249], [7.521, 1.197, 19.623], [0.991, 6.517, 19.921], [7.349, 4.775, 21.655], [2.318, 1.253, 19.494], [4.506, 10.01, 23.674], [8.754, 6.431, 19.775], [9.752, 10.018, 23.667], [8.602, 1.268, 23.238], [7.346, 1.268, 21.652], [0.652, 1.349, 18.144], [6.203, 6.501, 19.944], [10.074, 1.271, 21.854], [4.819, 1.261, 21.852], [0.98, 10.067, 20.022], [3.766, 4.812, 17.963], [4.824, 4.764, 21.861], [3.355, 8.26, 23.25], [8.722, 10.079, 19.349], [10.181, 6.513, 18.184], [8.602, 4.767, 23.241], [7.427, 4.21, 16.339], [5.936, 10.013, 22.141], [3.475, 2.988, 19.697], [6.202, 9.943, 19.948], [0.819, 4.616, 18.152], [2.099, 1.272, 21.664], [4.823, 8.261, 21.858], [5.849, 10.101, 16.146], [7.312, 6.519, 23.62], [8.344, 4.846, 14.518], [0.693, 6.518, 22.149], [5.941, 6.514, 22.146], [3.358, 4.761, 23.254], [10.443, 6.944, 14.396], [3.485, 6.54, 19.824], [0.925, 8.558, 14.474], [5.843, 2.974, 16.103], [8.736, 2.838, 19.38], [10.061, 7.129, 11.714], [8.315, 7.507, 14.318], [7.194, 4.188, 11.638], [6.609, 6.12, 15.763], [10.341, 10.061, 18.361], [1.163, 5.396, 13.855], [8.134, 0.054, 14.528], [9.54, 3.144, 13.567], [8.046, 0.431, 12.261], [6.255, 1.216, 14.844], [7.612, 8.795, 16.169], [8.762, 4.765, 17.744], [2.084, 6.879, 11.912], [1.515, 10.217, 13.435], [6.24, 8.234, 17.961], [10.406, 3.045, 18.6], [8.596, 2.36, 15.72], [7.549, 2.465, 13.052], [8.7, 7.924, 17.775]]}, "structure_after_r2SCAN": {"cell_angstrom": [10.5, 10.5, 29.0], "elements": "Si O O Si O O O O O O O O O O Si O O O O Si O Si O Si O O O Si O O Si O Si Si O O O O O Si O O Si Si Si Si Si O O O O O O Si Si O O O Si Si Si Si O O O O O O Si Si O O O O Hf O O Hf Hf O O Hf O O O O O Hf Hf O O Hf Hf O O Hf O O O O O Hf O O O Hf Hf Hf O O Hf O O O Hf O O O O O O O O Hf O Hf Hf Hf Hf O O O O O O O O Hf Hf Hf Hf O O O O O O Lu O Ga O O Lu Lu Lu Lu O O Lu O Ga O O O", "tags": "10011111001101001000000010101101100110010001010000011001001111001111100122122122222111111222112121112121222112121222112211221121211122121222111111111111111111111111", "positions_angstrom": [[4.917, 4.919, 9.772], [6.033, 1.217, 6.36], [3.886, 8.082, 8.676], [2.512, 5.398, 12.754], [9.088, 3.24, 9.486], [9.81, 10.156, 16.578], [10.372, 0.883, 9.204], [5.715, 3.7, 10.428], [4.447, 2.524, 8.087], [1.002, 2.716, 5.324], [3.318, 4.573, 9.606], [1.058, 9.346, 11.809], [8.086, 0.843, 8.046], [1.383, 7.865, 9.731], [3.244, 1.565, 8.616], [6.092, 9.52, 7.892], [3.86, 10.129, 12.934], [9.304, 9.105, 8.095], [6.905, 5.936, 6.089], [1.547, 9.244, 5.927], [5.449, 5.414, 8.339], [9.769, 4.477, 8.556], [0.288, 3.91, 7.456], [2.596, 6.413, 6.05], [5.124, 9.541, 10.479], [10.462, 9.365, 5.648], [8.426, 10.123, 10.425], [6.982, 0.121, 7.062], [9.674, 4.602, 12.038], [4.016, 5.732, 13.29], [2.14, 1.703, 5.938], [6.597, 5.695, 13.039], [5.219, 6.435, 12.425], [4.805, 9.402, 8.863], [7.857, 9.764, 5.994], [7.972, 5.807, 10.646], [6.407, -0.061, 12.676], [8.753, 5.523, 7.866], [1.642, 5.239, 5.452], [2.537, 3.458, 10.454], [5.622, 3.816, 6.188], [9.032, 7.354, 6.031], [8.516, 5.862, 6.302], [9.633, 0.753, 15.396], [4.952, 2.414, 6.536], [10.297, 2.216, 10.098], [9.152, 8.893, 6.46], [4.192, 6.049, 6.031], [2.104, 0.169, 5.386], [2.278, 7.878, 5.345], [9.487, 4.816, 5.441], [3.087, 1.948, 10.184], [1.028, 3.231, 9.957], [5.515, 5.344, 6.703], [2.284, 7.912, 8.428], [5.381, 8.01, 12.659], [2.138, 6.531, 7.605], [2.01, 1.713, 7.574], [9.05, 10.428, 8.997], [1.093, 7.838, 11.29], [9.523, 5.828, 10.965], [7.522, 5.946, 14.37], [3.814, 0.082, 8.454], [1.738, 9.137, 7.531], [10.433, 5.5, 9.662], [10.068, 1.833, 11.645], [5.015, 6.142, 10.865], [2.574, 3.946, 11.991], [5.143, 9.556, 12.12], [0.465, 4.179, 5.866], [3.65, 2.209, 5.589], [0.276, 0.937, 14.23], [7.892, 9.622, 23.447], [2.644, 2.61, 23.465], [8.146, 7.838, 19.344], [2.644, 9.615, 23.453], [5.087, 6.108, 23.514], [2.832, 7.899, 19.333], [6.516, 2.611, 21.973], [10.331, 2.614, 23.511], [7.891, 2.618, 23.441], [1.271, 9.616, 21.981], [10.333, 6.118, 23.505], [1.302, 8.041, 17.971], [4.004, 9.632, 19.527], [1.559, 2.608, 19.931], [6.769, 2.62, 19.837], [5.441, 2.553, 18.102], [8.162, 4.394, 19.388], [2.644, 6.118, 23.463], [5.087, 2.605, 23.509], [1.273, 2.617, 21.99], [2.869, 4.374, 19.346], [6.746, 4.27, 17.932], [10.656, 4.365, 21.695], [5.442, 9.616, 18.035], [2.68, 7.863, 21.501], [4.251, 7.818, 17.764], [6.807, 0.843, 17.951], [4.237, 0.874, 17.698], [7.928, 7.865, 21.496], [5.38, 6.121, 18.146], [10.654, 7.867, 21.689], [10.781, 6.132, 16.069], [2.683, 4.368, 21.508], [9.186, 7.866, 23.078], [3.936, 0.858, 23.086], [8.058, 0.829, 19.45], [1.551, 6.129, 19.745], [7.93, 4.373, 21.492], [2.862, 0.857, 19.347], [5.087, 9.608, 23.511], [9.305, 6.094, 19.668], [10.333, 9.616, 23.504], [9.183, 0.866, 23.075], [7.927, 0.866, 21.489], [1.237, 0.948, 17.965], [6.753, 6.109, 19.739], [10.655, 0.869, 21.691], [5.4, 0.859, 21.69], [1.524, 9.676, 19.86], [4.274, 4.39, 17.78], [5.405, 4.362, 21.698], [3.936, 7.858, 23.087], [9.28, 9.722, 19.229], [10.671, 6.164, 18.048], [9.183, 4.365, 23.078], [7.861, 3.883, 16.228], [6.517, 9.611, 21.979], [4.016, 2.598, 19.56], [6.756, 9.567, 19.817], [1.298, 4.233, 17.992], [2.68, 0.87, 21.501], [5.403, 7.859, 21.696], [6.095, 9.682, 15.998], [7.893, 6.117, 23.457], [8.66, 4.743, 14.467], [1.274, 6.116, 21.986], [6.522, 6.112, 21.984], [3.939, 4.359, 23.091], [10.569, 6.66, 14.316], [4.044, 6.124, 19.618], [1.028, 8.296, 14.387], [6.304, 2.577, 15.989], [9.267, 2.47, 19.097], [10.145, 7.157, 11.724], [8.437, 7.306, 14.405], [7.517, 3.874, 11.366], [6.75, 5.694, 15.758], [10.875, 9.689, 18.214], [1.311, 5.128, 13.794], [8.346, 0.024, 14.626], [9.941, 3.122, 13.486], [8.522, 0.357, 12.33], [6.297, 0.804, 14.731], [8.064, 8.661, 16.131], [9.179, 4.586, 17.587], [2.16, 6.764, 11.924], [1.836, 9.988, 13.554], [6.766, 7.914, 17.82], [10.97, 2.623, 18.411], [9.262, 2.316, 15.731], [7.931, 2.363, 12.983], [9.234, 7.643, 17.641]]}, "run_times": ["melt and quench of 2 cells with the learned potential PET-MAD, 64 runs (164 atoms): 2,304 to 6,166 s each on 4 vCPUs (AMD EPYC, Intel Xeon).", "r²SCAN relaxation, 128 runs (164 atoms): 111 to 1,505 s each on 16 vCPUs (AMD EPYC, Intel Xeon).", "HSE06 single point, 4 runs (164 atoms): 470 to 1,416 s each on 16 vCPUs (AMD EPYC, Intel Xeon)."]}